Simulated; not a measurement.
{"formula": "Ca2NiPtO6", "space_group": "C2/m", "property": "relaxed structure and formation energy", "method": {"name": "r²SCAN", "program": "our DFT code", "known_error": "On oxides and halides in our tests, it missed measured formation enthalpies by 0.07 eV per atom and volumes by 1% on average. Its competing phases and elements may have used any of our builds. Put on one zero, their energies agreed within 0.13 meV per atom in nine of ten, but about one magnetic run in fifty ended in another state."}, "notes": ["A learned potential took the relaxation's first steps, and DFT finished it. No distortion of lower symmetry was looked for, except any that an order of spins or orbitals brings, so the crystal may be unstable against one.", "The values with spin–orbit coupling rest on a further run, with no atom moved. All the others leave it out. In our tests on six compounds, our DFT code and VASP differed by 0.01 eV per atom on average in the coupling's effect on the formation energy.", "The hull is built from a list of measured and predicted phases of these elements, in the same method. Most of those were relaxed by a learned potential and then loosely by DFT, which in a few left the potential's cell as it was.", "In our tests the cohesive energies of 22 transition metals missed by 0.4 eV per atom on average, and a compound carries its elements' errors in proportion.", "A label such as O1 counts that element's sites, in the structure's order."], "caution": "Some of these results are doubtful; see the notes after them.", "structure": {"cell": {"a": 9.354, "b": 5.302, "c": 5.466, "beta": 126.52}, "sites": [["Ca", "4i", 0.2514, 0, 0.7397], ["Ni", "2a", 0, 0, 0], ["Pt", "2d", 0, 0.5, 0.5], ["O", "4i", 0.2415, 0, 0.1416], ["O", "8j", 0.0598, 0.246, 0.301]], "relaxed_in": "r²SCAN", "before_relaxation": {"source": "a calculated one from the Alexandria database", "space_group": "C2/m", "cell": {"a": 9.527, "b": 5.488, "c": 5.573, "beta": 125.15}, "sites": [["Ca", "4i", 0.2504, 0, 0.7319], ["Ni", "2a", 0, 0, 0], ["Pt", "2d", 0, 0.5, 0.5], ["O", "4i", 0.2572, 0, 0.1508], ["O", "8j", 0.0609, 0.2504, 0.317]]}}, "values": {"formation_energy_eV_per_atom": -1.755, "energy_above_hull_meV_per_atom": 103, "cohesive_energy_eV_per_atom": 4.91, "band_gap_eV": 0.11, "gap_is_direct": false, "least_direct_gap_eV": 0.18, "density_g_per_cm3": 6.55, "volume_Å3_per_atom": 10.89, "magnetic_order": "none", "formation_energy_with_spin_orbit_eV_per_atom": -1.77, "band_gap_with_spin_orbit_eV": 0.09, "least_direct_gap_with_spin_orbit_eV": 0.35, "dimensions_of_bonding": 3, "is_polar": false, "nearest_neighbours_Å": {"Ni–O": 1.9, "Pt–O": 2.01, "Ca–O": 2.25}, "neighbours": {"Ca": "7 O (5 at 2.25 to 2.36 and 2 at 2.72 Å) [4 more O at 3.00 to 3.07 Å]", "Ni": "6 O at 1.90 Å [NiO₆ octahedron, angles 86 to 94°]", "Pt": "6 O at 2.01 Å [PtO₆ octahedron, angles 84 to 96°]", "O1": "1 Ni at 1.90 Å, 1 Pt at 2.01 Å and 3 Ca (1 at 2.25 and 2 at 2.72 Å)", "O2": "1 Ni at 1.90 Å, 1 Pt at 2.01 Å (Ni–O–Pt 153°) and 2 Ca at 2.33 and 2.36 Å"}, "shortest_distances_of_other_pairs_Å": {"Ca–Ni": 3.24, "Ca–Pt": 3.26, "Ca–Ca": 3.72, "Ni–Pt": 3.76}, "lowest_mixture_of_other_formulas": [{"formula": "CaNiO3", "space_group": "P6_322", "share_of_atoms": 0.5, "formation_energy_eV_per_atom": -1.924, "structure_is_from": "our own calculations"}, {"formula": "CaPtO3", "space_group": "Cmcm", "share_of_atoms": 0.5, "formation_energy_eV_per_atom": -1.793, "structure_is_from": "the Materials Project"}], "energy_above_that_mixture_meV_per_atom": 103}, "notes_on_the_results": {"notes": ["With a gap as narrow as this crystal's, r²SCAN can put the wrong valley lowest, as it does in Ge.", "In r²SCAN+U the crystal comes out ferrimagnetic instead.", "Through its 7 O, Ca shares edges with 4 Ca, 3 Ni and 3 Pt, and corners with 2 Ca, 1 Ni and 1 Pt. Through its 6 O, Ni shares edges with 6 Ca, and corners with 2 Ca and 6 Pt. Through its 6 O, Pt shares edges with 6 Ca, and corners with 2 Ca and 6 Ni.", "The formation energy is relative to fcc Ca, ferromagnetic fcc Ni, fcc Pt and O₂ molecules.", "Another structure of this formula, one from Alexandria in space group P2_1/c, lies 35 meV per atom below the crystal. That structure has a formation energy of −1.790 eV per atom and 10.8 Å³ per atom, and is listed with 20 atoms in its primitive cell. On its own mesh of k-points, that structure's gap is 0.3 eV in r²SCAN (a full calculation, which looks between those k-points, may find it up to 1 eV narrower, or closed).", "No lower state came from starting with parallel or opposed spins. The first, coarse run had moments, which died in the relaxation.", "The band gap is indirect, from a point near k = (0.81, 0.5, −0.5) to Γ. The least direct gap lies at the zone-boundary point k = (0.5, 0.5, −0.5). Here k is in the reciprocal axes of the conventional cell.", "Spin–orbit coupling changes the gap by at most a third, and on average narrows the direct gaps by under a third of the least one, so the bands are taken not to be inverted by it.", "In r²SCAN, a gap as narrow as this crystal's is often half the real one, or less."]}, "run_times": {"relaxation_and_ground_state": ["The learned potential PET-OMat, first guess at the structure, which DFT may not use (10 atoms): 13 s on 4 vCPUs (Intel Xeon).", "Our DFT code, r²SCAN single point, 12 runs (10 atoms): from 5 s (196 k-points, light settings) to 31 s (180 k-points, spin-polarised, light settings) on 4 vCPUs, summing to 3.3 min.", "Our DFT code, r²SCAN single point, 5 runs (20 atoms, spin-polarised, light settings): from 7 s (98 k-points) to 30 s (108 k-points) on 16 vCPUs, summing to 81 s.", "Our DFT code, r²SCAN relaxation, 2 runs (10 atoms, 7×7×7 k-mesh, spin-polarised, 12 steps): 28 to 51 s each on 16 vCPUs.", "Our DFT code, r²SCAN single point with band energies (10 atoms, 192 k-points, bands at 283 k-points): 25 s on 16 vCPUs (Intel Xeon).", "Our DFT code, r²SCAN single point with band energies (10 atoms, 192 k-points, bands at 38 k-points): 24 s on 4 vCPUs (Intel Xeon).", "Our DFT code, r²SCAN+SOC single point with band energies, 2 runs (10 atoms, 5×5×5 k-mesh): 6 s (bands at 12 k-points) and 7 s (with a search for the band edges over many further k-points) on 16 vCPUs (AMD EPYC).", "Together these used 69 vCPU-minutes."]}}